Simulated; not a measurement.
{"formula": "Sr4V2O4(Se2O5)(SeO3)4", "space_group": "Fdd2", "property": "relaxed structure and ground state", "method": {"name": "BLYP", "program": "dft", "in_general": "The crystal is relaxed with density functional theory in a plane-wave PAW code, using BLYP, a GGA functional, with spin. DFT starts from a learned potential's guess (PET-MAD or PET-OMat) where that lies near the starting structure, and from the starting structure too where the guess goes far. A few collinear magnetic orders are tried wherever a moment survives, and the relaxation keeps the starting symmetry unless such an order lowers it. All this is at 0 K, for perfectly ordered crystals, without zero-point energy, spin–orbit coupling, a Hubbard U or long-range dispersion forces."}, "values": {"volume_Å3_per_atom": 16.92, "density_g_per_cm3": 3.75, "formation_energy_eV_per_atom": -1.825, "band_gap_eV": 2.59, "least_direct_gap_eV": 2.59, "magnetic_order": "none"}, "structure": {"cell": {"a": 12.386, "b": 26.68, "c": 13.521}, "sites": [["Sr", "16b", 0.0983, 0.2102, 0], ["Sr", "16b", 0.1243, 0.3716, 0.9686], ["V", "16b", 0.1038, 0.132, 0.2565], ["Se", "16b", 0.0963, 0.0646, 0.9502], ["Se", "16b", 0.1062, 0.4464, 0.7216], ["Se", "16b", 0.1295, 0.0149, 0.5134], ["O", "8a", 0, 0, 0.4483], ["O", "16b", 0.0151, 0.4213, 0.5269], ["O", "16b", 0.0416, 0.4022, 0.7979], ["O", "16b", 0.0387, 0.2144, 0.5437], ["O", "16b", 0.0414, 0.0543, 0.8343], ["O", "16b", 0.0568, 0.1652, 0.1626], ["O", "16b", 0.0892, 0.0408, 0.6225], ["O", "16b", 0.0709, 0.1543, 0.3945], ["O", "16b", 0.0817, 0.2068, 0.8006], ["O", "16b", 0.0884, 0.33, 0.4659], ["O", "16b", 0.0884, 0.3714, 0.1801]], "relaxed_in": "BLYP", "starting_structure": "a measured one from the Crystallography Open Database", "before_relaxation": {"space_group": "Fdd2", "cell": {"a": 12.158, "b": 25.161, "c": 12.859}, "sites": [["Sr", "16b", 0.1094, 0.2143, 0], ["Sr", "16b", 0.1212, 0.3794, 0.9769], ["V", "16b", 0.1055, 0.1305, 0.2555], ["Se", "16b", 0.098, 0.061, 0.9578], ["Se", "16b", 0.1099, 0.4502, 0.7235], ["Se", "16b", 0.1206, 0.0255, 0.5062], ["O", "8a", 0, 0, 0.4412], ["O", "16b", 0.0166, 0.4251, 0.53], ["O", "16b", 0.0352, 0.4066, 0.7971], ["O", "16b", 0.0388, 0.2139, 0.5562], ["O", "16b", 0.0476, 0.0522, 0.8357], ["O", "16b", 0.0553, 0.1654, 0.1604], ["O", "16b", 0.0653, 0.0527, 0.6126], ["O", "16b", 0.0691, 0.1548, 0.3994], ["O", "16b", 0.0763, 0.2198, 0.8026], ["O", "16b", 0.0809, 0.3288, 0.4579], ["O", "16b", 0.0894, 0.3703, 0.1901]]}}, "measured": ["Measured at an unlisted temperature: a = 12.158 Å, b = 25.161 Å and c = 12.859 Å (Yeon et al., Inorganic Chemistry, 2011; COD 4327890). The relaxed volume is 13.6% larger. In the measured cell, the relaxed fractional coordinates put the farthest atom 0.44 Å from its measured place."], "notes_on_the_results": {"notes": ["Relaxed Sr₄V₂O₄(Se₂O₅)(SeO₃)₄: space group Fdd2, 66 atoms in the primitive cell, 16.92 Å³ per atom, 3.75 g/cm³", "Neighbours: Sr1 and Sr2 have 8 O at 2.56 to 3.22 Å [more O from 3.45 Å]. V has 5 O (2 at 1.65 and 3 at 1.95 to 2.09 Å, the nearest two 110° apart). Se1, Se2 and Se3 have 3 O at 1.70 to 1.87 Å [SeO₃ trigonal pyramid]. O1 has 2 Se at 1.87 Å (124° apart). O2 has 1 Se at 1.77 Å and 1 V at 1.95 Å (Se–O–V 133°). O3 and O8 have 1 Se at 1.76 to 1.78 Å, 1 V at 2.00 to 2.09 Å (Se–O–V 122 to 129°) and 1 Sr at 2.65 to 2.71 Å. O4 has 1 Se at 1.70 Å and 2 Sr at 2.70 and 3.22 Å. O5 has 1 Se at 1.73 Å and 3 Sr (1 at 2.60, 1 at 2.68 and 1 at 3.08 Å). O6 and O10 have 1 V at 1.65 Å and 1 Sr at 2.56 to 2.59 Å. O7 and O9 have 1 Se at 1.70 Å and 2 Sr at 2.56 to 2.86 Å. O11 has 1 Se at 1.74 Å and 3 Sr (1 at 2.67, 1 at 2.71 and 1 at 2.89 Å). The shortest Sr–Se distance is 3.50 Å and Sr–V 3.90 Å.", "DFT ends in this structure both from the starting structure and from a learned potential's guess.", "Formation energy: −1.825 eV per atom, from fcc Sr (space group Fm-3m), bcc V (space group Im-3m), trigonal Se (space group P3_121) and O₂ molecules.", "Magnetism: no moments survive from a start with parallel spins.", "Band gap (BLYP): 2.59 eV, direct, at Γ."]}, "run_times": {"this_calculation": ["The learned potential PET-OMat, first guess at the structure, which DFT may not use (66 atoms): 19 s on 4 vCPUs (AMD EPYC).", "BLYP single point, 3 runs (66 atoms): from 24 s (9 k-points, spin-polarised) to 29 s (32 k-points) on 16 vCPUs (AMD EPYC), summing to 81 s.", "BLYP relaxation, 2 runs (66 atoms, 9 k-points): 42 s (10 steps) and 63 s (9 steps) on 16 vCPUs (AMD EPYC).", "BLYP single point with band energies, 2 runs (66 atoms, 9 k-points): 30 s (bands at 4 k-points) and 73 s (bands at 40 k-points) on 16 vCPUs (Intel Xeon).", "Together these used 78 vCPU-minutes."]}}